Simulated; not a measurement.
{"formula": "La6TcBr10", "space_group": "P-1", "property": "electric field gradients and quadrupole couplings", "method": {"name": "r²SCAN+rVV10", "program": "dft", "known_error": "In our tests on 74 crystals, none a known magnet or with a U, 83 quadrupole couplings lay typically 10% from the measured ones, but small ones can be far off, and in four salts with nearly degenerate d orbitals Fe's Mössbauer splittings were mostly 1.6 to 3 times too large."}, "notes": ["The gradients are for atoms at rest. Vzz is the tensor's principal value of largest size. A coupling is the size of eQVzz/h, for the isotope's tabulated quadrupole moment Q (Stone, IAEA, INDC(NDS)-0833, 2021). A site's number counts its element's sites in the structure's order.", "The gradients are those of the magnetic state, whose order, uneven filling of the orbitals or slight distortion can give a site a gradient or an asymmetry that the structure's symmetry forbids. Where it makes a site's atoms differ, the largest is given. An NQR line leaves out the hyperfine field of that order, which would split it.", "The remaining notes are on the crystal's structure and ground state.", "r²SCAN+rVV10 can choose the wrong magnetic order, or give one to a crystal that really has none."], "caution": "Some of these results are doubtful; see the notes after them.", "values": {"sites": {"La1": {"Vzz_1e21_V_per_m2": 3.66, "asymmetry": 0.25, "isotope": "139La", "quadrupole_coupling_size_MHz": 18.2, "highest_NQR_line_MHz": 3.88}, "La2": {"Vzz_1e21_V_per_m2": 5.09, "asymmetry": 0.04, "isotope": "139La", "quadrupole_coupling_size_MHz": 25.4, "highest_NQR_line_MHz": 5.44}, "La3": {"Vzz_1e21_V_per_m2": 4.58, "asymmetry": 0.55, "isotope": "139La", "quadrupole_coupling_size_MHz": 22.8, "highest_NQR_line_MHz": 4.73}, "Tc": {"Vzz_1e21_V_per_m2": 2.21, "asymmetry": 0.55, "isotope": "99Tc", "quadrupole_coupling_size_MHz": 6.89, "highest_NQR_line_MHz": 1.12}, "Br1": {"Vzz_1e21_V_per_m2": -8.37, "asymmetry": 0.81, "Vzz_axis": "at 83° to its shortest bond (to La)", "isotope": "79Br", "quadrupole_coupling_size_MHz": 62.5, "highest_NQR_line_MHz": 34.5}, "Br2": {"Vzz_1e21_V_per_m2": 2.26, "asymmetry": 0.29, "Vzz_axis": "at 65° to its shortest bond (to La)", "isotope": "79Br", "quadrupole_coupling_size_MHz": 16.9, "highest_NQR_line_MHz": 8.55}, "Br3": {"Vzz_1e21_V_per_m2": -8.48, "asymmetry": 0.79, "Vzz_axis": "at 84° to its shortest bond (to La)", "isotope": "79Br", "quadrupole_coupling_size_MHz": 63.3, "highest_NQR_line_MHz": 34.8}, "Br4": {"Vzz_1e21_V_per_m2": -3.87, "asymmetry": 0.12, "Vzz_axis": "at 84° to its shortest bond (to La)", "isotope": "79Br", "quadrupole_coupling_size_MHz": 28.9, "highest_NQR_line_MHz": 14.5}, "Br5": {"Vzz_1e21_V_per_m2": 4.41, "asymmetry": 0.6, "Vzz_axis": "towards a neighbouring La", "isotope": "79Br", "quadrupole_coupling_size_MHz": 32.9, "highest_NQR_line_MHz": 17.4}}}, "structure": {"cell": {"a": 7.716, "b": 9.513, "c": 9.613, "alpha": 111.59, "beta": 108.01, "gamma": 97.4}, "sites": [["La", "2i", 0.0111, 0.8871, 0.6851], ["La", "2i", 0.1286, 0.7521, 0.0443], ["La", "2i", 0.3783, 0.1982, 0.1527], ["Tc", "1a", 0, 0, 0], ["Br", "2i", 0.1024, 0.8365, 0.3724], ["Br", "2i", 0.1822, 0.6247, 0.723], ["Br", "2i", 0.266, 0.4593, 0.0727], ["Br", "2i", 0.3935, 0.291, 0.4865], ["Br", "2i", 0.4426, 0.0761, 0.8233]], "relaxed_in": "r²SCAN+rVV10", "starting_structure": "a guess, made by putting other elements into another crystal's structure, and relaxing or resizing it with learned potentials"}, "ground_state": {"method": "r²SCAN+rVV10", "program": "dft", "energy_above_hull_meV_per_atom": 0, "magnetic_order": "antiferromagnetic"}, "notes_on_the_results": {"notes": ["By Löwdin's projections, Br1's p orbital along the axis of Vzz holds 1.87 electrons, and the two across it 1.77 each on average; Br3's p orbital along the axis of Vzz holds 1.86 electrons, and the two across it 1.76 each on average; Br5's p orbital along the axis of Vzz holds 1.75 electrons, and the two across it 1.81 each on average. These counts move charge from anions to cations, so they compare only between sites with like neighbours, and to about 0.03 electron. In our tests an imbalance of under 0.2 electron followed the gradient poorly.", "Where the asymmetry is near 1, Vzz's sign and axis say little.", "The remaining notes are on the crystal's structure and ground state.", "Where a spin is spread over several atoms, as here, the gap in r²SCAN+rVV10 was typically about half of HSE06's in our tests."]}, "run_times": {"this_property": ["r²SCAN+rVV10 single point with electric field gradients (34 atoms, 48 k-points, spin-polarised): 4.4 min on 16 vCPUs (Intel Xeon).", "r²SCAN+rVV10 single point (34 atoms, 48 k-points, spin-polarised): 5.6 min on 16 vCPUs (Intel Xeon).", "Together these used 2.7 vCPU-hours."]}}